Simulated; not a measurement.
{"formula": "BaMg2Ag2", "space_group": "I4/mmm", "property": "plasma frequency and Fermi velocity", "method": {"name": "r²SCAN", "program": "The DFT code and BoltzTraP2 26.3.1", "known_error": "In our tests on 28 metals, its plasma frequencies missed the measured ones by 13% in the median and were mostly too high, most of all in the magnets Fe and FeSn, at 1.7 and 2.6 times the measured."}, "notes": ["BoltzTraP2 interpolated the bands from 330 irreducible k-points. The sums over the Fermi surface are at 300 K, without spin–orbit coupling. The plasma frequency is Drude's, unscreened. All electrons are taken to have one mean free path λ, which isn't calculated. Correlations that make electrons heavier are left out.", "The remaining notes are on the crystal's structure and ground state.", "Another structure of this formula, one from OQMD in space group I4/mmm too but with its atoms arranged differently, lies 64 meV per atom below the crystal."], "structure": {"cell": {"a": 5.107, "c": 10.527}, "sites": [["Ba", "2a", 0, 0, 0], ["Mg", "4e", 0, 0, 0.3514], ["Ag", "4d", 0, 0.5, 0.25]], "relaxed_in": "r²SCAN", "starting_structure": "a calculated one from the Alexandria database"}, "values": {"plasma_frequency_eV": 4.62, "rms_fermi_velocity_1e5_m_per_s": 7.27, "resistivity_times_mean_free_path_1e-16_ohm_m2": 17.8, "lowest_plasma_frequency_eV": 3.72, "highest_plasma_frequency_eV": 5.01, "resistivity_times_mean_free_path_along_best_axis_1e-16_ohm_m2": 15.4, "resistivity_times_mean_free_path_along_worst_axis_1e-16_ohm_m2": 25.8}, "ground_state": {"method": "r²SCAN", "program": "dft", "energy_above_hull_meV_per_atom": 78, "magnetic_order": "none"}, "notes_on_the_results": {"notes": ["The plasma frequency is 5.01 eV in the ab plane and 3.72 along c, with a root mean square of 4.62. On their own k-mesh, these sums have 0.42 states per eV and atom at the Fermi level.", "The resistivity times λ is 15.4 × 10⁻¹⁶ Ω m² in the ab plane and 25.8 along c, with a harmonic mean of 17.8."]}, "run_times": {"this_property": ["r²SCAN single point with band energies, 2 runs (5 atoms, 400 k-points): 13 s (bands at 66 k-points) and 17 s (bands at 153 k-points) on 4 vCPUs (Intel Xeon).", "r²SCAN single point with band energies, 3 runs (5 atoms, 400 k-points): from 8 s (bands at 330 k-points) to 12 s (bands at 320 k-points) on 16 vCPUs (AMD EPYC), summing to 32 s.", "BoltzTraP2, band interpolation and Boltzmann transport, 3 runs (5 atoms, 4 bands): from 8 s (66 irreducible k-points) to 10 s (153 irreducible k-points) on 4 vCPUs, summing to 27 s.", "Together these used 12 vCPU-minutes."]}}